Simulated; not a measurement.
{"formula": "MoSi2", "space_group": "P6_222", "property": "vacancy", "of": {"defect": "Mo vacancy", "charge": 0}, "method": {"name": "r²SCAN supercell, relaxed in a fixed cell", "program": "dft", "known_error": "In 25 pure metals the vacancy's energy was 0.3 eV from the measured one on average and up to 1.1 eV off, and five vacancies other than O's in compounds with a gap were 0.2 to 1.1 eV too low; no alloy or metallic compound was checked, and of magnetic compounds only two oxides, whose O vacancies were 0.3 and 0.9 eV too high."}, "notes": ["It is in a supercell of 72 atoms that repeats every 10.3 Å.", "In the compound the chemical potential of Mo is at most its element's, and wherever it is lower, the vacancy costs less by as much.", "This functional tends to spread holes that may really be localised, with a distortion and a deep level, and no starting structure was made to localise one.", "Only the neutral defect was calculated, though in a crystal with a gap a charged one may cost less.", "The remaining notes are on the crystal's structure and ground state.", "A real form can lie above another if it is made at high pressure or temperature. DFT can also misrank two forms, as r²SCAN puts rutile above anatase, and hcp Co above bcc.", "In an intermetallic compound, boride, carbide or silicide of a transition metal, the gap in r²SCAN can be too wide as well as too narrow."], "caution": "Some of these results are doubtful; see the notes after them.", "values": {"formation_energy_with_its_atom_put_in_its_element_eV": 3.01, "the_same_with_no_atom_moved_eV": 3.64, "element_as": "bcc Mo (space group Im-3m)", "change_of_net_moment_muB": 0.0}, "structure": {"cell": {"a": 4.584, "c": 6.576}, "sites": [["Mo", "3c", 0.5, 0, 0], ["Si", "6i", 0.1639, 0.3278, 0]], "relaxed_in": "r²SCAN", "starting_structure": "a calculated one from the Materials Project"}, "ground_state": {"method": "r²SCAN", "program": "dft", "energy_above_hull_meV_per_atom": 30, "magnetic_order": "none"}, "notes_on_the_results": {"notes": ["Relaxing moves the nearest atoms: 10 Si by 0.07 Å inwards on average.", "The crystal's gap in r²SCAN is 0.16 eV, and the vacancy leaves 4.0 holes in the valence band or near it. Electrons or holes crowd the band of so small a cell, and an estimate of that, 0.18 eV, has been taken off the energy. Even so, the vacancy's energy can lie 0.5 eV from a lone one's.", "A learned potential (PET-OMat) gave DFT its first guess, and found no other low minimum by pushing the atoms around this vacancy.", "The remaining notes are on the crystal's structure and ground state.", "The crystal lies 30 meV per atom above another structure of this formula, a measured one (COD 1010282) in space group I4/mmm."]}, "run_times": {"this_property": ["The learned potential PET-OMat, relaxations of a supercell with a vacancy (71 atoms, 1 defect position): 43 s on 16 vCPUs (AMD EPYC).", "r²SCAN relaxation in a fixed cell (71 atoms, 16 k-points, 5 steps): 1.8 min on 4 vCPUs (AMD EPYC).", "r²SCAN relaxation in a fixed cell (72 atoms, 16 k-points, 4 steps): 28 s on 16 vCPUs (AMD EPYC).", "r²SCAN single point, 5 runs: from 7 s (9 atoms, 360 k-points) to 5.3 min (71 atoms, 16 k-points, spin-polarised) on 4 vCPUs, summing to 8.1 min.", "r²SCAN single point (71 atoms, 45 k-points): 4 s on one H100 GPU.", "Together these used 58 vCPU-minutes and 4 s of an H100.", "Its runs, timed or not, include those on the perfect crystal, but not any shared ones behind its element's energy."]}}